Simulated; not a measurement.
{"material": "amorphous SiO₂/largely crystalline HfO₂ with an oxide layer of 50% Ge and 50% Mo", "family": "dipole layers between amorphous silica and largely crystalline hafnia", "design": {"dopant": "Mo", "codopant": "Ge", "share": 50}, "added_cations_1e14_per_cm2": {"Ge": 3.63, "Mo": 3.63}, "method": "Learned potentials made this structure. NEP89 quenched the two films, and PET-MAD relaxed them, and then, with every mass set to 25 u, melted the middle of the stack at 5000 K, held it at 3200 K for 4.5 ps, cooled it to 1400 K in 9 ps and then to 100 K, and relaxed it. r²SCAN at 500 eV (PAW, Γ point, dipole correction) then relaxed it for up to 12 steps, towards 0.12 eV/Å. Atoms tagged 0 stayed where the potentials put them, and those tagged 2 moved as one body. The undoped stacks' and crystalline oxides' values were calculated beforehand in the DFT code, with the same PAW files. A threshold shift is the vacuum step of a blank, which is the same stack with a layer of HfO₂, less this stack's.", "check_against_measurements": "This method missed its check: for six elements, differences between mean shifts were 0.32 V off, where 0.25 was allowed and predicting no change gives 0.44. That supports a large change's direction, and not its size. The other quantities are unchecked. No measured shift was compared for Ge. No measured shift was compared for Mo.", "limits": "There is no silicon channel, gate metal or fixed charge, and the layer was put at the interface by hand. The potentials have no explicit long-range electrostatics. PET-MAD's energies favour large dipoles more than r²SCAN's do, so it probably exaggerates differences between layers. The slab's free faces can set its gap. The melt's height is fixed by an assumed volume for each oxide, which the added thickness mostly repeats.", "note": "This is one small glass. Its step scatters from glass to glass by 0.6 to 1.2 V, depending on the layer, so only the mean of many is a prediction. A state's shares are as the DFT code divides it among the atoms, and another division would give other shares.", "zero_of_the_shifts": "The blank only adds HfO₂ to HfO₂, which should shift nothing, yet its vacuum step lies 0.26 ± 0.05 V from that of the stack with no layer, for an unknown cause. So the zero of these shifts is unsure by about that much, and those from the blank were mostly more negative than the measured ones.", "threshold_shift_of_all_cells_V": {"mean": -0.362, "standard_error": 0.067, "cells": 127, "mean_from_the_stack_with_no_layer": -0.097}, "left_out_of_the_mean_because": "the gap was under 0.2 eV", "r2SCAN": {"vacuum_step_hafnia_less_silica_eV": -2.554, "slab_gap_eV": 0.037, "highest_filled_state_shares": {"Si": 0.06, "O": 0.94, "Hf": 0.0, "Mo": 0.0, "Ge": 0.0}, "lowest_empty_state_shares": {"Si": 0.0, "O": 0.35, "Hf": 0.03, "Mo": 0.61, "Ge": 0.01}, "threshold_shift_V": 0.637, "largest_force_left_eV_per_angstrom": 0.096, "dopants": {"Ge": {"effective_coordination_number": 4.37, "oxygen_bond_angstrom": 1.79, "share_of_its_oxygens_on_Si": 0.06, "share_of_its_oxygens_on_Hf": 0.78}, "Mo": {"effective_coordination_number": 4.05, "oxygen_bond_angstrom": 1.798, "share_of_its_oxygens_on_Si": 0.18, "share_of_its_oxygens_on_Hf": 0.47}}, "Si_O_Si_bridges": 45, "oxygens_on_one_Si": 6, "O_O_bonds": 0}, "structure_from_the_learned_potentials": {"cell_angstrom": [10.5, 10.5, 30.0], "elements": "Si Si O O Si O Si O O O O O Si O O O Si O O O O Si O O Si O O O O O Si O O O O O O Si O O Si O O O Si O O O O O O Si O Si O O O Si O Si Si O Si Si Si Si Si O Si O Si O O O O Hf O Hf O O Hf O O Hf Hf Hf O Hf Hf O Hf O O O O O O O O Hf Hf O O O Hf Hf O Hf O O O O O Hf O O Hf Hf O O O Hf O O O O O Hf O O O Hf Hf O O O O Hf Hf Hf O O O O Mo O O O O O Mo Mo Ge O O O O O Ge O Ge O O O Mo Ge O O O O O O", "tags": "1110110010101001010011110011100110001110111001110010000001111010000001102221222211111211211112222121222122122211211222111121112111222122112121211111111111111111111111111111", "positions_angstrom": [[10.272, 9.449, 13.098], [0.668, 5.95, 11.934], [9.092, 7.771, 10.112], [8.092, 8.083, 7.812], [0.207, 2.849, 9.069], [9.241, 8.261, 12.703], [3.524, 4.917, 7.837], [3.116, 3.634, 6.893], [1.176, 7.22, 11.055], [4.098, 6.416, 5.345], [3.885, 3.283, 11.621], [0.769, 2.7, 5.916], [1.73, 8.73, 11.183], [2.774, 8.664, 6.315], [2.64, 6.227, 7.478], [7.625, 0.994, 9.643], [5.498, 5.743, 5.978], [0.077, 4.351, 9.653], [1.29, 6.825, 5.39], [4.812, 10.078, 5.909], [5.157, 8.046, 9.068], [3.403, 4.79, 11.051], [1.295, 4.949, 16.07], [5.27, 10.46, 10.352], [6.309, 0.128, 6.104], [5.06, 5.32, 7.484], [7.457, 9.49, 11.42], [4.448, 5.887, 11.661], [3.365, 4.678, 9.445], [6.863, 2.955, 7.547], [2.055, 2.389, 6.872], [5.791, 2.673, 9.718], [3.237, 8.922, 10.744], [10.346, 6.828, 7.731], [1.585, 2.335, 8.43], [8.13, 5.674, 8.825], [0.847, 9.836, 10.339], [6.765, 0.322, 10.86], [6.746, 1.617, 11.899], [6.619, 6.899, 5.921], [0.404, 0.699, 11.078], [10.224, 1.756, 10.128], [7.067, 6.871, 11.629], [3.594, 10.123, 8.344], [2.75, 7.057, 6.084], [8.17, 3.549, 10.476], [6.356, 4.27, 11.999], [6.551, 4.126, 16.086], [6.418, 1.572, 5.344], [9.166, 7.465, 5.49], [9.919, 0.335, 12.315], [3.431, 10.082, 6.738], [10.021, 4.987, 5.979], [7.791, 7.989, 6.204], [2.642, 0.963, 6.374], [6.151, 4.342, 5.37], [6.517, 0.387, 7.688], [5.98, 5.826, 12.283], [1.325, 9.104, 12.75], [4.37, 9.301, 9.574], [6.726, 3.022, 11.04], [9.66, 3.036, 7.899], [9.044, 4.819, 10.083], [9.029, 7.041, 8.651], [10.364, 6.546, 6.12], [6.956, 3.012, 5.914], [6.589, 1.735, 8.574], [8.534, 3.008, 5.517], [9.867, 3.431, 6.325], [3.929, 0.637, 13.036], [8.174, 8.05, 11.435], [7.341, 9.453, 5.651], [5.831, 7.356, 24.65], [8.224, 9.104, 22.642], [3.024, 0.355, 24.597], [7.083, 6.136, 15.557], [5.502, 2.105, 22.839], [9.64, 0.352, 23.128], [5.831, 0.356, 24.65], [2.974, 9.106, 22.64], [10.424, 7.241, 19.29], [3.543, 6.2, 18.608], [1.536, 7.465, 20.596], [2.831, 2.112, 20.557], [10.494, 3.854, 19.344], [6.975, 9.104, 24.227], [0.412, 7.201, 16.383], [8.091, 1.958, 20.444], [4.389, 7.355, 23.123], [1.519, 2.532, 18.161], [2.975, 9.114, 20.53], [4.242, 2.399, 19.186], [9.633, 5.561, 11.47], [5.502, 5.604, 22.838], [2.973, 2.106, 22.641], [0.582, 0.352, 24.653], [2.973, 5.608, 22.641], [2.257, 2.774, 14.152], [8.272, 3.856, 24.602], [7.783, 5.53, 20.575], [1.727, 5.602, 24.228], [5.831, 3.856, 24.652], [0.252, 9.104, 22.84], [0.192, 0.007, 17.746], [6.976, 5.604, 24.228], [1.726, 2.103, 24.228], [6.9, 7.427, 20.274], [6.976, 2.104, 24.228], [0.581, 3.853, 24.656], [3.022, 3.855, 24.596], [6.459, 9.269, 17.991], [4.078, 7.244, 20.979], [8.223, 2.106, 22.644], [5.402, 7.258, 18.86], [3.282, 7.106, 16.058], [3.023, 7.356, 24.599], [9.639, 7.353, 23.128], [4.39, 3.856, 23.124], [1.82, 0.381, 19.862], [6.891, 3.683, 21.033], [9.387, 3.894, 21.027], [2.697, 5.724, 20.488], [0.251, 5.603, 22.841], [4.037, 0.394, 21.042], [10.08, 2.313, 15.75], [9.379, 7.39, 20.992], [0.251, 2.103, 22.843], [5.335, 0.502, 18.625], [4.147, 4.015, 20.978], [1.623, 0.923, 16.083], [0.583, 7.353, 24.653], [1.728, 9.102, 24.227], [9.639, 3.853, 23.129], [8.991, 8.629, 18.662], [8.272, 7.355, 24.602], [8.272, 0.354, 24.6], [6.807, 0.183, 20.245], [8.058, 9.187, 20.551], [4.391, 0.356, 23.125], [1.828, 3.001, 16.125], [5.501, 9.106, 22.837], [9.281, 0.279, 21.008], [8.223, 5.607, 22.643], [6.041, 5.229, 19.337], [10.177, 0.594, 16.048], [1.902, 4.896, 11.692], [10.25, 9.867, 14.687], [6.02, 6.742, 17.095], [8.094, 7.912, 15.87], [8.936, 5.355, 15.253], [3.106, 2.052, 12.735], [2.148, 6.725, 17.233], [5.55, 3.573, 19.809], [3.501, 0.38, 17.763], [5.753, 1.318, 16.668], [1.622, 3.797, 20.602], [5.003, 2.678, 14.203], [6.058, 6.122, 13.878], [0.03, 5.95, 15.177], [1.161, 5.606, 18.795], [7.963, 8.978, 17.191], [1.718, 1.478, 11.708], [8.498, 0.094, 16.592], [1.713, 8.175, 18.192], [5.333, 2.858, 15.871], [1.832, 0.684, 18.034], [9.347, 2.337, 18.965], [9.18, 5.564, 19.078], [4.416, 9.036, 19.219], [0.639, 6.185, 13.559], [3.734, 3.438, 16.519], [6.59, 2.299, 19.009]]}, "structure_after_r2SCAN": {"cell_angstrom": [10.5, 10.5, 30.0], "elements": "Si Si O O Si O Si O O O O O Si O O O Si O O O O Si O O Si O O O O O Si O O O O O O Si O O Si O O O Si O O O O O O Si O Si O O O Si O Si Si O Si Si Si Si Si O Si O Si O O O O Hf O Hf O O Hf O O Hf Hf Hf O Hf Hf O Hf O O O O O O O O Hf Hf O O O Hf Hf O Hf O O O O O Hf O O Hf Hf O O O Hf O O O O O Hf O O O Hf Hf O O O O Hf Hf Hf O O O O Mo O O O O O Mo Mo Ge O O O O O Ge O Ge O O O Mo Ge O O O O O O", "tags": "1110110010101001010011110011100110001110111001110010000001111010000001102221222211111211211112222121222122122211211222111121112111222122112121211111111111111111111111111111", "positions_angstrom": [[10.162, 9.334, 12.979], [0.577, 5.878, 11.908], [9.033, 7.761, 10.112], [8.092, 8.083, 7.812], [0.199, 2.817, 9.062], [9.117, 8.152, 12.653], [3.524, 4.917, 7.837], [3.116, 3.634, 6.893], [1.126, 7.119, 11.012], [4.098, 6.416, 5.345], [3.775, 3.192, 11.559], [0.769, 2.7, 5.916], [1.674, 8.635, 11.115], [2.774, 8.664, 6.315], [2.64, 6.227, 7.478], [7.58, 0.971, 9.668], [5.498, 5.743, 5.978], [0.044, 4.294, 9.695], [1.29, 6.825, 5.39], [4.812, 10.078, 5.909], [5.171, 8.039, 9.093], [3.288, 4.705, 11.022], [1.042, 4.759, 15.916], [5.188, 10.452, 10.374], [6.309, 0.128, 6.104], [5.06, 5.32, 7.484], [7.356, 9.446, 11.414], [4.324, 5.822, 11.593], [3.276, 4.63, 9.422], [6.863, 2.955, 7.547], [2.055, 2.389, 6.872], [5.739, 2.64, 9.693], [3.182, 8.85, 10.704], [10.346, 6.828, 7.731], [1.585, 2.335, 8.43], [8.13, 5.674, 8.825], [0.784, 9.717, 10.246], [6.686, 0.292, 10.86], [6.674, 1.592, 11.897], [6.619, 6.899, 5.921], [0.339, 0.588, 10.968], [10.174, 1.672, 10.041], [6.946, 6.821, 11.59], [3.594, 10.123, 8.344], [2.75, 7.057, 6.084], [8.109, 3.513, 10.452], [6.262, 4.23, 11.955], [6.295, 3.886, 16.016], [6.418, 1.572, 5.344], [9.166, 7.465, 5.49], [9.838, 0.223, 12.192], [3.431, 10.082, 6.738], [10.021, 4.987, 5.979], [7.791, 7.989, 6.204], [2.642, 0.963, 6.374], [6.151, 4.342, 5.37], [6.517, 0.387, 7.688], [5.847, 5.776, 12.199], [1.225, 9.007, 12.678], [4.343, 9.27, 9.565], [6.668, 2.984, 11.016], [9.66, 3.036, 7.899], [8.993, 4.776, 10.055], [9.029, 7.041, 8.651], [10.364, 6.546, 6.12], [6.956, 3.012, 5.914], [6.589, 1.735, 8.574], [8.534, 3.008, 5.517], [9.867, 3.431, 6.325], [3.854, 0.493, 12.929], [8.05, 7.996, 11.389], [7.341, 9.453, 5.651], [5.327, 7.043, 24.408], [7.719, 8.792, 22.401], [2.52, 0.042, 24.355], [6.84, 5.894, 15.45], [4.998, 1.793, 22.597], [9.136, 0.039, 22.886], [5.326, 0.043, 24.408], [2.47, 8.794, 22.398], [10.009, 6.958, 19.072], [3.139, 5.869, 18.394], [1.05, 7.123, 20.47], [2.356, 1.803, 20.306], [10.063, 3.577, 19.127], [6.471, 8.792, 23.985], [0.022, 6.949, 16.404], [7.655, 1.676, 20.197], [3.885, 7.043, 22.881], [1.182, 2.268, 18.034], [2.51, 8.79, 20.239], [3.846, 2.068, 19.004], [9.538, 5.521, 11.45], [4.998, 5.292, 22.596], [2.469, 1.794, 22.399], [0.078, 0.04, 24.411], [2.469, 5.296, 22.399], [2.06, 2.535, 14.059], [7.768, 3.544, 24.36], [7.351, 5.232, 20.331], [1.223, 5.29, 23.986], [5.327, 3.544, 24.41], [-0.252, 8.791, 22.598], [-0.2, -0.275, 17.512], [6.472, 5.292, 23.986], [1.222, 1.79, 23.986], [6.452, 7.123, 20.067], [6.472, 1.792, 23.986], [0.077, 3.541, 24.414], [2.518, 3.543, 24.354], [6.123, 9.07, 17.773], [3.602, 6.927, 20.738], [7.719, 1.794, 22.402], [4.982, 6.94, 18.667], [2.92, 7.084, 15.946], [2.519, 7.043, 24.357], [9.135, 7.04, 22.886], [3.886, 3.544, 22.882], [1.345, 0.085, 19.636], [6.432, 3.377, 20.826], [8.91, 3.601, 20.779], [2.211, 5.407, 20.284], [-0.253, 5.291, 22.599], [3.536, 0.074, 20.807], [9.81, 2.183, 15.593], [8.895, 7.072, 20.751], [-0.254, 1.791, 22.601], [4.932, 0.199, 18.411], [3.68, 3.719, 20.738], [1.277, 0.735, 15.943], [0.079, 7.04, 24.411], [1.224, 8.789, 23.985], [9.135, 3.54, 22.887], [8.592, 8.386, 18.464], [7.768, 7.043, 24.361], [7.768, 0.041, 24.359], [6.336, -0.079, 20.066], [7.582, 8.902, 20.306], [3.886, 0.044, 22.883], [1.523, 2.793, 15.978], [4.997, 8.794, 22.595], [8.811, -0.024, 20.771], [7.719, 5.295, 22.401], [5.606, 4.921, 19.119], [9.793, 0.449, 15.879], [1.811, 4.808, 11.719], [10.018, 9.724, 14.56], [5.725, 6.505, 16.939], [7.82, 7.682, 15.694], [8.696, 5.118, 15.096], [3.031, 1.918, 12.658], [1.831, 6.559, 17.097], [5.111, 3.265, 19.597], [3.097, 0.037, 17.614], [5.353, 1.058, 16.44], [1.137, 3.484, 20.434], [4.722, 2.604, 14.061], [5.841, 6.033, 13.799], [-0.234, 5.768, 15.075], [0.75, 5.327, 18.639], [7.625, 8.782, 16.974], [1.657, 1.348, 11.612], [8.111, -0.095, 16.35], [1.4, 7.97, 18.199], [5.042, 2.662, 15.752], [1.43, 0.409, 17.821], [8.952, 2.035, 18.739], [8.743, 5.277, 18.828], [4.066, 8.724, 19.038], [0.489, 6.143, 13.535], [3.448, 3.211, 16.415], [6.19, 2.028, 18.752]]}, "run_times": ["melt and quench of 2 cells with the learned potential PET-MAD, 64 runs (172 atoms): 2,213 to 8,244 s each on 4 vCPUs (AMD EPYC, Intel Xeon).", "r²SCAN relaxation, 128 runs (172 atoms): 115 to 1,035 s each on 16 vCPUs (AMD EPYC, Intel Xeon).", "HSE06 single point, 4 runs (172 atoms): 483 to 725 s each on 16 vCPUs (AMD EPYC, Intel Xeon)."]}